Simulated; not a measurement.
{"formula": "La4MgMn3O12", "space_group": "P-1", "property": "electric field gradients and quadrupole couplings", "method": {"name": "r²SCAN+U (U = 1.7 eV on Mn)", "program": "dft", "known_error": "In our tests on 74 crystals, none a known magnet or with a U, 83 quadrupole couplings lay typically 10% from the measured ones, but small ones can be far off, and in four salts with nearly degenerate d orbitals Fe's Mössbauer splittings were mostly 1.6 to 3 times too large."}, "notes": ["The gradients are those of the magnetic state, whose order, uneven filling of the orbitals or slight distortion can give a site a gradient or an asymmetry that the structure's symmetry forbids. An NQR line leaves out the hyperfine field of that order, which would split it.", "The remaining notes are on the crystal's structure and ground state.", "r²SCAN+U can choose the wrong magnetic order, or give one to a crystal that really has none."], "caution": "Some of these results are doubtful; see the notes after them.", "structure": {"cell": {"a": 5.533, "b": 5.519, "c": 7.811, "alpha": 90.22, "beta": 90.02, "gamma": 90.09}, "sites": [["La", "2i", 0.0095, 0.4744, 0.7525], ["La", "2i", 0.4977, 0.9762, 0.7525], ["Mg", "1a", 0, 0, 0], ["Mn", "1b", 0, 0, 0.5], ["Mn", "1e", 0.5, 0.5, 0], ["Mn", "1h", 0.5, 0.5, 0.5], ["O", "2i", 0.0662, 0.9891, 0.2603], ["O", "2i", 0.2269, 0.7194, 0.5394], ["O", "2i", 0.233, 0.7153, 0.9648], ["O", "2i", 0.2805, 0.2244, 0.5388], ["O", "2i", 0.286, 0.2302, 0.9646], ["O", "2i", 0.4282, 0.4898, 0.2548]], "relaxed_in": "r²SCAN+U (U = 1.7 eV on Mn)", "starting_structure": "a guess, made by putting other elements into another crystal's structure, and relaxing or resizing it with learned potentials"}, "values": {"sites": null}, "ground_state": {"method": "r²SCAN+U", "program": "dft", "energy_above_hull_meV_per_atom": 2, "magnetic_order": "ferromagnetic"}, "notes_on_the_results": {"notes": ["The gradients are for atoms at rest. Vzz is the tensor's principal value of largest size, in 10²¹ V/m², and η its asymmetry. C_Q is the size of eQVzz/h, for ⁵⁵Mn, which has spin 5/2 and Q = +330 mb (Stone, IAEA, INDC(NDS)-0833, 2021). A site's number counts its element's sites in the structure's order. None is given as a value, since a gradient at Mn didn't settle.", "At Mn1, Vzz = +2.08 towards a neighbouring O and η = 0.14, so ⁵⁵Mn has C_Q = 16.6 MHz and its highest NQR line at 4.95 MHz.", "At Mn2, Vzz = −1.17 along c and η = 0.28, so ⁵⁵Mn has C_Q = 9.36 MHz and its highest NQR line at 2.77 MHz.", "The gradient at Mn3 didn't settle, since its Vzz of about −0.32 changes by 0.12 on a coarser mesh of k-points.", "By Löwdin's projections, Mn1's d orbitals hold 5.04 electrons, and dxy + dx²−y² − (dxz + dyz)/2 − dz² is +0.25, with z along the axis of Vzz; Mn2's d orbitals hold 5.02 electrons, and dxy + dx²−y² − (dxz + dyz)/2 − dz² is −0.21, with z along the axis of Vzz. These counts move charge from anions to cations, so they compare only between sites with like neighbours, and to about 0.03 electron. A positive imbalance makes Vzz more positive, but uneven p orbitals, which aren't counted, often outweigh it.", "Vzz at other sites: La1 −10.7, La2 −9.76, Mg −0.24 (with η = 0.98, so of unsure sign), O1 +4.39, O2 +6.86, O3 +4.21, O4 +6.90, O5 +4.22, O6 +7.53.", "At another element's site that isn't called unsure, a coarser mesh of k-points may change the gradient by up to a quarter, or by 0.04 × 10²¹ V/m² where it is small.", "The remaining notes are on the crystal's structure and ground state.", "The electrons with a U may settle in several states, and this is the lowest that a search found in this cell.", "The crystal comes out as a metal with its U, which suits insulators: a U favours moments, and an order of charges or orbitals that would open a gap can be missed."]}, "run_times": {"this_property": ["r²SCAN+U single point with electric field gradients, 2 runs (20 atoms, spin-polarised): 1.7 min (378 k-points) and 3.5 min (768 k-points) on 16 vCPUs (AMD EPYC).", "r²SCAN+U single point (20 atoms, 378 k-points, spin-polarised): 2.4 min on 16 vCPUs (AMD EPYC).", "Together these used 2.0 vCPU-hours."]}}